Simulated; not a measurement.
{"formula": "GdScO3", "space_group": "Pnma", "property": "relaxed structure and ground state", "method": {"name": "BLYP", "program": "dft", "in_general": "The crystal is relaxed with density functional theory in a plane-wave PAW code, using BLYP, a GGA functional, with spin. DFT starts from a learned potential's guess (PET-MAD or PET-OMat) where that lies near the starting structure, and from the starting structure too where the guess goes far. A few collinear magnetic orders are tried wherever a moment survives, and the relaxation keeps the starting symmetry unless such an order lowers it. All this is at 0 K, for perfectly ordered crystals, without zero-point energy, spin–orbit coupling, a Hubbard U or long-range dispersion forces."}, "structure": {"cell": {"a": 5.824, "b": 8.104, "c": 5.561}, "sites": [["Gd", "4c", 0.0586, 0.25, 0.4818], ["Sc", "4a", 0, 0, 0], ["O", "4c", 0.4477, 0.25, 0.6239], ["O", "8d", 0.1962, 0.5651, 0.6944]], "relaxed_in": "BLYP", "starting_structure": "a measured one from the Crystallography Open Database", "before_relaxation": {"space_group": "Pnma", "cell": {"a": 5.742, "b": 7.926, "c": 5.482}, "sites": [["Gd", "4c", 0.0594, 0.25, 0.4839], ["Sc", "4a", 0, 0, 0], ["O", "4c", 0.4494, 0.25, 0.6201], ["O", "8d", 0.1956, 0.5623, 0.6927]]}}, "values": {"volume_Å3_per_atom": 13.12, "density_g_per_cm3": 6.33, "formation_energy_eV_per_atom": -3.638, "band_gap_eV": 3.13, "least_direct_gap_eV": 3.13, "magnetic_order": "antiferromagnetic", "net_spin_moment_μB_per_formula_unit": 0.0, "largest_atomic_spin_moment_μB": 6.79}, "measured": ["Measured at an unlisted temperature: a = 5.742 Å, b = 7.926 Å and c = 5.482 Å (Zhurnal Neorganicheskoi Khimii 32, 2087, 1987; COD 1539552). The relaxed volume is 5.2% larger. In the measured cell, the relaxed fractional coordinates put every atom within 0.03 Å of its measured place."], "notes_on_the_results": {"notes": ["Relaxed GdScO₃: space group Pnma, 20 atoms in the primitive cell, 13.12 Å³ per atom, 6.33 g/cm³", "Neighbours: Gd has 8 O at 2.29 to 2.93 Å [1 more O at 3.43 Å]. Sc has 6 O (2 at 2.11, 2 at 2.14 and 2 at 2.16 Å) [ScO₆ octahedron, angles 87 to 93°]. O1 has 2 Sc at 2.16 Å and 2 Gd at 2.29 and 2.40 Å. O2 has 2 Sc at 2.11 and 2.14 Å and 3 Gd (1 at 2.33, 1 at 2.61 and 1 at 2.93 Å). The shortest Gd–Sc distance is 3.27 Å and Gd–Gd 3.89 Å.", "Formation energy: −3.638 eV per atom, from hcp Gd (space group P6_3/mmc, antiferromagnetic in BLYP, unlike the real metal), hcp Sc (space group P6_3/mmc) and O₂ molecules.", "Magnetism: antiferromagnetic, with no net moment. Spins are opposed in all of the Gd–Gd pairs at 3.89 Å and in all at 4.11 Å. The spins form alternating (110) layers, 2.4 Å apart. The pairs that O bridges at over 140° are Gd–O–Gd at 5.40 Å (154°), all parallel. The moments within atomic spheres, whose radii are about 0.4 of each atom's shortest bond and so grow with it, are Gd ±6.79 μB.", "This is the lowest state found from 14 collinear starts. On the structure relaxed from parallel spins, rougher runs with fewer k-points give the states these energies in meV per Gd, by the share of Gd–Gd pairs that are opposed: this order (all at 3.89 Å, all at 4.11 Å, all at 4.17 Å and none at 5.40 Å), −2.4; all at 3.89 Å, half at 4.11 Å, all at 4.17 Å and half at 5.40 Å, −2.0; all at 3.89 Å, none at 4.11 Å, all at 4.17 Å and all at 5.40 Å, −1.6; half at 3.89 Å, all at 4.11 Å, half at 4.17 Å and half at 5.40 Å, −1.6; parallel, 0. With the full k-points, and relaxed only where that promised a gain, this state lies 2.4 meV per Gd below parallel spins. This order promised next to none, so its structure is the one to which the parallel start relaxed. The list leaves out further states, from −1.4 up.", "Band gap (BLYP): 3.13 eV, direct, at Γ. The conduction bands are as low at the zone-boundary point k = (0.5, 0.5, 0.5), to within 0.01 eV. Here k is in the reciprocal axes of the conventional cell."]}, "run_times": {"this_calculation": ["BLYP single point, 17 runs (spin-polarised): from 10 s (20 atoms, 24 k-points, light settings) to 66 s (20 atoms, 150 k-points) on 4 vCPUs, summing to 6.9 min.", "BLYP single point, 3 runs (spin-polarised): from 11 s (40 atoms, 12 k-points, light settings) to 47 s (20 atoms, 150 k-points) on 16 vCPUs (Intel Xeon), summing to 70 s.", "BLYP relaxation (20 atoms, 36 k-points, spin-polarised, 7 steps): 12 s on 16 vCPUs (Intel Xeon).", "BLYP single point with band energies, 2 runs (20 atoms, 150 k-points, spin-polarised): 27 s (bands at 22 k-points) and 30 s (bands at 72 k-points) on 16 vCPUs.", "Together these used 65 vCPU-minutes."]}}